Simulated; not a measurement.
{"formula": "Ag3PSe4", "space_group": "Pmn2_1", "property": "point defect", "of": {"defect": "F on Se's site", "site": ["Se", "4b", 0.2252, 0.6372, 0.5032]}, "method": {"name": "DD-RSH-CAM supercell at one k-point, with the atoms held where r²SCAN left them after a search in PBEsol, and corrected for its size", "program": "VASP 6.6.1, with our DFT code for the band gap and the permittivities, and pydefect 0.10.1 for the correction", "known_error": "Seventeen donors' levels were 0.19 eV from measured ones on average, but the six deeper than 0.1 eV were 0.4 off and the worst 1.7."}, "notes": ["Charges from +1 to −1 were calculated, in a supercell of 48 atoms whose images lie 9.9 Å apart. There, at one mean-value k-point, away from Γ, VASP relaxed eleven defect structures with PBEsol, and then, with r²SCAN, the best at each charge that the defect held. A relaxation stops, often at its first step in the second functional, once it is predicted to gain under 4 meV more in the first or 8 meV in the second, and that gain is counted. One that runs out of steps may have up to 50 meV left. The size correction (after Kumagai and Oba) uses a static permittivity of 10.7 to 11.8 by axis. Of two sites it is on the one that is lowest at a charge of +1, by 0.19 eV in PBEsol. Its other charges were started only there, and on another site its levels may differ.", "A DX centre isn't ruled out, since the search has missed that deep state of charge −1 in other such donors. Only the nearest neighbours are listed, so longer bonds may be left out.", "A shallow level's depth isn't the hybrid's own, since the model takes its mass and permittivity from the study in r²SCAN.", "The remaining notes are on the crystal's structure and ground state.", "r²SCAN puts Cu's and Ag's filled d levels too high, so such a compound's gap is typically 0.6 to 1.1 eV too narrow, and can close."], "caution": "Some of these results are doubtful; see the notes after them.", "structure": {"cell": {"a": 7.959, "b": 7.343, "c": 6.674}, "sites": [["Ag", "2a", 0, 0.1622, 0], ["Ag", "4b", 0.2045, 0.2793, 0.3778], ["P", "2a", 0, 0.7984, 0.4077], ["Se", "2a", 0, 0.0645, 0.5694], ["Se", "2a", 0, 0.8105, 0.0744], ["Se", "4b", 0.2252, 0.6372, 0.5032]], "relaxed_in": "r²SCAN", "starting_structure": "a calculated one from the Materials Project"}, "values": {"host_band_gap_eV": 1.68, "stable_charges": [1, 0], "transition_levels": [{"charges": "+1/0", "above_valence_band_eV": 1.66, "below_conduction_band_eV": 0.02, "kind": "shallow donor"}]}, "ground_state": {"method": "r²SCAN", "program": "our DFT code", "energy_above_hull_meV_per_atom": 2, "magnetic_order": "none"}, "notes_on_the_results": {"notes": ["VASP then ran DD-RSH-CAM on three of the defect's structures and on the perfect cell, with the atoms held. Those are the states that were stable in r²SCAN or might become so, and the hybrid hasn't tested any other charge. The valence-band top is the perfect cell's highest level, moved by r²SCAN's step from its k-point to the true top, and the gap of 1.7 eV is DD-RSH-CAM's by our DFT code. DD-RSH-CAM's share of exact exchange falls from 100% at short range to 12% at long range, which is the inverse of the crystal's electronic permittivity, and is half way between at 0.4 Å.", "As the Fermi level rises through the gap, the defect's charge goes from +1 to 0. (+1/0) is shallow: no deeper state of its electron was found, and a hydrogen-like model with a calculated band mass of 0.2 free-electron masses binds it by roughly 0.021 eV. No negative state was found to be stable in the gap (though the crossing (+1/−1) lies only 0.01 eV inside the conduction band).", "Counting from the valence-band top, the study from r²SCAN's energies, in HSE06's gap of 1.4 eV, has (+1/−1) at 1.27 eV. That puts (+1/−1) 0.13 eV below HSE06's conduction-band bottom.", "At a charge of +1, it has 1 P at 1.59 Å, where Se had 1 P at 2.24 Å and 3 Ag at 2.63 to 2.76 Å, and lies 0.8 Å off the site, and 2 Ag atoms have moved 1.1 to 1.3 Å away from the defect's site.", "At a charge of +1, DD-RSH-CAM leaves a force of 1.1 eV/Å, net of any in the perfect cell, on an atom, so that state might gain up to some tenths of an eV by relaxing.", "At a charge of −1 at least one starting structure didn't settle, or rearranged the whole cell, and is left out. It didn't settle on every site, so a lower one may have been missed.", "The remaining notes are on the crystal's structure and ground state.", "The crystal's relaxation moved far from the starting structure."]}, "run_times": {"this_property": ["Our DFT code, r²SCAN DFPT permittivity and Born charges with their ground state (16 atoms, 72 k-points, 252-point k-mesh for the density and further k-points of its own for the field's response): 3.0 min on 16 vCPUs (AMD EPYC).", "Our DFT code, RPA@r²SCAN dielectric matrix at one q-point with its ground state (16 atoms, 2 k-points, 1,627 empty bands, 150 eV screening cutoff): 58 s on 16 vCPUs (AMD EPYC).", "Our DFT code, DD-RSH-CAM single point (16 atoms, 54 k-points): 4.3 min on 16 vCPUs (AMD EPYC).", "Our DFT code, DD-RSH-CAM's screened stand-in single point with band energies (16 atoms, 54 k-points, bands at 1 k-point): 5.4 min on 16 vCPUs (AMD EPYC).", "Our DFT code, r²SCAN single point (16 atoms, 36 k-points): 24 s on 4 vCPUs (AMD EPYC).", "Our DFT code, HSE06 single point with band energies (16 atoms, 54 k-points, bands at 1 k-point): 6.0 min on 16 vCPUs (Intel Xeon).", "Our DFT code, r²SCAN single point with band energies (16 atoms, 54 k-points, bands at 4 k-points): 28 s on 4 vCPUs (AMD EPYC).", "Our DFT code, r²SCAN DFPT Γ-point phonons, permittivity and Born charges with their ground state (16 atoms, 72 k-points, 252-point k-mesh for the density and further k-points of its own for the field's response): 6.7 min on 16 vCPUs (Intel Xeon).", "pydefect, finite-size charge corrections, 13 runs: 2 to 4 s each on 4 vCPUs, summing to 28 s.", "Its runs, timed or not, include those on the perfect crystal, and the semilocal search for the defect's structures."]}}